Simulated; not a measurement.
{"formula": "Ca4Si2O7F2", "space_group": "P2_1/c", "property": "band gap under pressure", "method": {"name": "r²SCAN, from cells of slightly less and more volume with the shape and atoms relaxed, at 0 K", "program": "dft", "known_error": "In our tests of r²SCAN on nine mostly stiff crystals without moments, the gap's dE/d ln V was on average 1.0 eV from the measured one and its dE/dP 7 meV per GPa, though a soft crystal's error per GPa can be many times that."}, "notes": ["The remaining notes are on the crystal's structure and ground state.", "The gap in r²SCAN is typically 20 to 30% too narrow, by our tests."], "values": {"gap_slope_with_pressure_meV_per_GPa": 49.1, "gap_slope_with_log_volume_eV": -4.6, "least_direct_gap_slope_with_log_volume_eV": -5.14, "hydrostatic_bulk_modulus_GPa": 93.6}, "structure": {"cell": {"a": 7.524, "b": 10.527, "c": 10.88, "beta": 109.5}, "sites": [["Ca", "4e", 0.0296, 0.0847, 0.3159], ["Ca", "4e", 0.1639, 0.6326, 0.586], ["Ca", "4e", 0.3298, 0.1351, 0.9239], ["Ca", "4e", 0.4703, 0.5964, 0.2007], ["Si", "4e", 0.227, 0.194, 0.6326], ["Si", "4e", 0.3477, 0.6918, 0.8778], ["O", "4e", 0.0887, 0.2358, 0.4904], ["O", "4e", 0.2184, 0.0467, 0.67], ["O", "4e", 0.2291, 0.2187, 0.2559], ["O", "4e", 0.2209, 0.7195, 0.2599], ["O", "4e", 0.3024, 0.5447, 0.8374], ["O", "4e", 0.3612, 0.7324, 0.0242], ["O", "4e", 0.4363, 0.2292, 0.6209], ["F", "4e", 0.0748, -0.0005, 0.8968], ["F", "4e", 0.4274, 0.505, 0.6003]], "relaxed_in": "r²SCAN", "starting_structure": "a measured one from the Crystallography Open Database"}, "ground_state": {"method": "r²SCAN", "program": "dft", "energy_above_hull_meV_per_atom": 0, "band_gap_eV": 5.37, "magnetic_order": "none"}, "notes_on_the_results": {"notes": ["With 2% less and more volume (steps of 0.02 in ln V), and the shape and atoms relaxed, the pressure changes by +1.94 and −1.80 GPa, which is a bulk modulus of 93.6 GPa. Each 1% of volume changes a by 0.32%, b by 0.31% and c by 0.38%, and the angles too.", "The r²SCAN gap changes by +92 meV when squeezed and by −92 meV when stretched, so dE/d ln V is −4.60 eV and dE/dP is 49.1 meV per GPa.", "The least direct gap changes by +103 meV when squeezed and by −103 meV when stretched, so its dE/d ln V is −5.14 eV and its dE/dP is 54.9 meV per GPa."]}, "run_times": {"this_property": ["r²SCAN relaxation in a fixed cell, 7 runs (60 atoms, 48 k-points): from 44 s (2 steps) to 98 s (5 steps) on 16 vCPUs (AMD EPYC), summing to 7.5 min.", "r²SCAN single point with band energies, 3 runs (60 atoms, bands at 22 k-points): from 22 s to 24 s (both of those: 20 k-points) on 16 vCPUs (AMD EPYC), summing to 69 s.", "Together these used 2.3 vCPU-hours."]}}